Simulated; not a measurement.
{"formula": "Tl3TmSe3", "space_group": "P2_1/m", "property": "relaxed structure and formation energy", "method": {"name": "r²SCAN+rVV10", "program": "our DFT code"}, "notes": ["A learned potential took the relaxation's first steps, and DFT finished it. No distortion of lower symmetry was looked for, except any that an order of spins or orbitals brings, so the crystal may be unstable against one.", "The values with spin–orbit coupling rest on a further run, with no atom moved. All the others leave it out. In our tests on six compounds, our DFT code and VASP differed by 0.01 eV per atom on average in the coupling's effect on the formation energy.", "The hull is built from a list of measured and predicted phases of these elements, in the same method. Most of those were relaxed by a learned potential and then loosely by DFT, which in a few left the potential's cell as it was.", "A label such as Tl1 counts that element's sites, in the structure's order.", "Our list of phases has no other structure of this formula, so none was compared.", "Tm is calculated as trivalent, with its 4f electrons held in the core, so their moment and levels are left out. Its PAW file is pslibrary's, regenerated with an added f projector that was set by agreement with VASP.", "Holding 4f in the core leaves false steps in formation energy from one lanthanide to the next. The energy above the hull mostly cancels these steps. A frozen 4f shell overstates the lanthanides' contraction. In our r²SCAN tests against measured cells, insulators' volumes were typically 2% too large with Pr or Nd and 1 to 2% too small with Dy to Tm, against 0.5% too large with Y, La or Lu. Tm's empty 4f level may really lie below the conduction band, and narrow the gap.", "Without spin–orbit coupling, a narrow gap in r²SCAN+rVV10 of a compound of Sb, Te, Hg or Tl can be too wide as well as too narrow.", "With spin–orbit coupling a gap in r²SCAN+rVV10 is usually too narrow, so it needn't be nearer the real one than the gap without.", "Its values with spin–orbit coupling are our DFT code's without it, plus the changes that VASP finds in r²SCAN, since our DFT code can't add it with our PAW files that hold 4f electrons in the core."], "values": {"formation_energy_eV_per_atom": -1.089, "energy_above_hull_meV_per_atom": 6, "band_gap_eV": 0.91, "gap_is_direct": false, "least_direct_gap_eV": 1.74, "density_g_per_cm3": 7.91, "volume_Å3_per_atom": 30.58, "magnetic_order_without_4f_moments": "none", "formation_energy_with_spin_orbit_eV_per_atom": -1.047, "band_gap_with_spin_orbit_eV": 0.8, "least_direct_gap_with_spin_orbit_eV": 1.51, "dimensions_of_bonding": 3, "is_polar": false, "nearest_neighbours_Å": {"Tm–Se": 2.8, "Tl–Se": 2.99}, "neighbours": {"Tl1": "5 Se (1 at 3.03, 2 at 3.22 and 2 at 3.26 Å)", "Tl2": "3 Se (2 at 2.99 and 1 at 3.03 Å) [TlSe₃ trigonal pyramid]", "Tl3": "4 Se (2 at 3.00, 1 at 3.16 and 1 at 3.32 Å) [TlSe₄, all to one side, with angles of 80, 83, 87 and 157°]", "Tm": "6 Se at 2.80 to 2.83 Å [TmSe₆ octahedron, angles 86 to 94°]", "Se1": "2 Tm at 2.82 Å and 4 Tl (2 at 3.03 and 2 at 3.26 Å)", "Se2": "1 Tm at 2.80 Å and 5 Tl (2 at 2.99, 2 at 3.00 and 1 at 3.32 Å)", "Se3": "3 Tm (1 at 2.81 and 2 at 2.83 Å) and 3 Tl (1 at 3.16 and 2 at 3.22 Å)"}, "shortest_distances_of_other_pairs_Å": {"Tl–Tl": 3.84}, "lowest_mixture_of_other_formulas": [{"formula": "TlTmSe2", "space_group": "R-3m", "share_of_atoms": 0.571, "formation_energy_eV_per_atom": -1.597, "structure_is_from": "the Materials Project"}, {"formula": "Tl2Se", "space_group": "P3", "share_of_atoms": 0.429, "formation_energy_eV_per_atom": -0.424, "structure_is_by_analogy": true}], "energy_above_that_mixture_meV_per_atom": 6}, "structure": {"cell": {"a": 8.758, "b": 4.119, "c": 11.937, "beta": 96.2}, "sites": [["Tl", "2e", 0.1038, 0.25, 0.3482], ["Tl", "2e", 0.1724, 0.25, 0.8563], ["Tl", "2e", 0.67, 0.25, 0.8851], ["Tm", "2e", 0.6101, 0.25, 0.3836], ["Se", "2e", 0.1691, 0.25, 0.6024], ["Se", "2e", 0.58, 0.25, 0.1478], ["Se", "2e", 0.612, 0.25, 0.6194]], "relaxed_in": "r²SCAN+rVV10", "before_relaxation": {"source": "a calculated one from the Alexandria database", "space_group": "P2_1/m", "cell": {"a": 9.013, "b": 4.19, "c": 12.269, "beta": 92.88}, "sites": [["Tl", "2e", 0.1146, 0.25, 0.363], ["Tl", "2e", 0.1633, 0.25, 0.8573], ["Tl", "2e", 0.6473, 0.25, 0.8765], ["Tm", "2e", 0.6124, 0.25, 0.3826], ["Se", "2e", 0.1713, 0.25, 0.6099], ["Se", "2e", 0.5949, 0.25, 0.1509], ["Se", "2e", 0.6042, 0.25, 0.6147]]}}, "notes_on_the_results": {"notes": ["Through its 5 Se, Tl1 shares edges with 4 Tl and 4 Tm, and corners with 5 Tl (Tl–Se–Tl 75 to 170°) and 4 Tm. Through its 3 Se, Tl2 shares edges with 1 Tl and 2 Tm, and corners with 9 Tl (Tl–Se–Tl 75 to 172°). Through its 4 Se, Tl3 shares edges with 3 Tl and 2 Tm, and corners with 8 Tl (Tl–Se–Tl 75 to 172°) and 2 Tm. Through its 6 Se, Tm shares edges with 8 Tl and 4 Tm, and corners with 6 Tl.", "The formation energy is relative to hcp Tl, hcp Tm (taken without spin, though weak 5d moments would lower that metal by about 25 meV per atom in r²SCAN with 4f frozen) and trigonal Se.", "No moments survive from a start with parallel spins.", "The band gap is indirect, from the zone-boundary point k = (0.5, 0, 0) to a point near k = (0, 0.46, 0). The least direct gap lies at the zone-boundary point k = (0.5, 0, −0.5). Here k is in the reciprocal axes of the conventional cell.", "In VASP's r²SCAN, the gap with spin–orbit coupling is 0.84 eV, against 0.94 eV without it. Its band edges weren't searched for again with spin–orbit coupling, so its gap with that may be too wide."], "on_the_method": {"known_error": "On compounds with a large volume per atom in our tests, it missed measured formation enthalpies by 0.06 eV per atom and volumes by 1.7% on average. Its competing phases and elements may have used any of our builds. Put on one zero, their energies agreed within 0.13 meV per atom in nine of ten, but about one magnetic run in fifty ended in another state."}}, "run_times": {"relaxation_and_ground_state": ["The learned potential PET-OMat, first guess at the structure, which DFT may not use (14 atoms): 8 s on 4 vCPUs (Intel Xeon).", "Our DFT code, r²SCAN+rVV10 single point (14 atoms, 24 k-points, spin-polarised): 20 s on 4 vCPUs (Intel Xeon).", "Our DFT code, r²SCAN+rVV10 relaxation, 2 runs (14 atoms): 13 s (100 k-points, 2 steps) and 17 s (24 k-points, 8 steps) on 16 vCPUs (Intel Xeon).", "Our DFT code, r²SCAN+rVV10 single point with band energies, 3 runs (14 atoms, 24 k-points): from 8 s (bands at 39 k-points) to 15 s (bands at 73 k-points) on 16 vCPUs (Intel Xeon), summing to 32 s."]}}